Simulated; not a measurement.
{"series": "The ions of Mo(iPrCp)ₙH2, in the gas", "what_changes": "the number of iPrCp ligands, n", "about": "These values are gathered from the members' own records, and the series may have further members that aren't given here. A pair of members is compared in the methods that have both. The methods disagree on it if two put it in opposite orders, each by more than any stated margin, and it's otherwise too close to tell if one is within that margin. Signs are counted likewise. A percentage is null where the mean size is within the margin. Agreement between methods doesn't show that they're right.", "quantities": [{"quantity": "the vertical ionisation energy, in eV", "methods_and_checks": ["Single points in PySCF, in a triple-zeta basis with diffuse functions (quadruple zeta for CCSD(T)), on ωB97X-D3(BJ) structures, with a shared spin–orbit shift and, unless the value is vertical, zero-point energy. A member may never have been made. The check that follows covers only the members that are marked as within it. On 24 measured vertical ionisation energies of transition metals' compounds (d⁰ and d¹⁰ halides and oxides, metallocenes and two carbonyls), ωB97M-V is off by a mean of 0.22 eV (2.3%), which passes the limit of 5% that was set beforehand, as do its trends."], "members": [{"member": "MoH2", "ωB97M-V": 8.18, "PBE0-D3(BJ)": 8.33, "r²SCAN-D4": 8.42, "B2GP-PLYP-D3(BJ)": 8.24, "CCSD(T)": 8.27}, {"member": "Mo(iPrCp)H2", "ωB97M-V": 7.57, "PBE0-D3(BJ)": 7.53, "r²SCAN-D4": 7.49, "B2GP-PLYP-D3(BJ)": 7.48}, {"member": "Mo(iPrCp)2H2", "ωB97M-V": 6.09, "PBE0-D3(BJ)": 6.01, "r²SCAN-D4": 6.03, "B2GP-PLYP-D3(BJ)": 6.14}], "agreement": {"margin": 0.05, "all methods": {"on_each_member's_sign": {"agree": 3, "disagree": 0}, "on_each_pair's_order": {"agree": 3, "disagree": 0}}, "PBE0-D3(BJ) against ωB97M-V": {"on_each_member's_sign": {"agree": 3, "disagree": 0}, "on_each_pair's_order": {"agree": 3, "disagree": 0}, "mean_difference": 0.01, "mean_absolute_difference_as_percent_of_the_mean_size": 1.2, "mean_absolute_difference_in_changes_between_members_as_percent_of_their_mean_size": 11.0}, "r²SCAN-D4 against ωB97M-V": {"on_each_member's_sign": {"agree": 3, "disagree": 0}, "on_each_pair's_order": {"agree": 3, "disagree": 0}, "mean_difference": 0.0333, "mean_absolute_difference_as_percent_of_the_mean_size": 1.7, "mean_absolute_difference_in_changes_between_members_as_percent_of_their_mean_size": 15.3}, "B2GP-PLYP-D3(BJ) against ωB97M-V": {"on_each_member's_sign": {"agree": 3, "disagree": 0}, "on_each_pair's_order": {"agree": 3, "disagree": 0}, "mean_difference": 0.00667, "mean_absolute_difference_as_percent_of_the_mean_size": 0.9, "mean_absolute_difference_in_changes_between_members_as_percent_of_their_mean_size": 7.2}}}, {"quantity": "the adiabatic ionisation energy, in eV", "methods_and_checks": ["Single points in PySCF, in a triple-zeta basis with diffuse functions (quadruple zeta for CCSD(T)), on ωB97X-D3(BJ) structures, with a shared spin–orbit shift and, unless the value is vertical, zero-point energy. A member may never have been made. Each ion has the lowest form that any start reached. Other isomers weren't searched for, and may lie lower. The check that follows covers only the members that are marked as within it. On 23 measured adiabatic ionisation energies of transition metals' compounds (small oxides, carbonyls, Cp compounds and three monofluorides), ωB97M-V is off by a mean of 0.22 eV (2.9%), which passes the limit of 5% that was set beforehand, as do its trends."], "members": [{"member": "MoH2", "note": "MoH2⁺ has 1 new H–H contact at a bonding distance (0.77 Å). So this value isn't comparable with an intact ion's.", "ωB97M-V": 7.0, "PBE0-D3(BJ)": 7.12, "r²SCAN-D4": 7.32, "B2GP-PLYP-D3(BJ)": 6.96, "CCSD(T)": 7.01}, {"member": "Mo(iPrCp)H2", "note": "Mo(iPrCp)H2⁺ has 1 new H–H contact at a bonding distance (0.92 Å). So this value isn't comparable with an intact ion's. ", "ωB97M-V": 6.33, "PBE0-D3(BJ)": 6.32, "r²SCAN-D4": 6.39, "B2GP-PLYP-D3(BJ)": 6.27}, {"member": "Mo(iPrCp)2H2", "ωB97M-V": 5.92, "PBE0-D3(BJ)": 5.85, "r²SCAN-D4": 5.86, "B2GP-PLYP-D3(BJ)": 5.98}], "agreement": {"margin": 0.05, "all methods": {"on_each_member's_sign": {"agree": 3, "disagree": 0}, "on_each_pair's_order": {"agree": 3, "disagree": 0}}, "PBE0-D3(BJ) against ωB97M-V": {"on_each_member's_sign": {"agree": 3, "disagree": 0}, "on_each_pair's_order": {"agree": 3, "disagree": 0}, "mean_difference": 0.0133, "mean_absolute_difference_as_percent_of_the_mean_size": 1.0, "mean_absolute_difference_in_changes_between_members_as_percent_of_their_mean_size": 17.6}, "r²SCAN-D4 against ωB97M-V": {"on_each_member's_sign": {"agree": 3, "disagree": 0}, "on_each_pair's_order": {"agree": 3, "disagree": 0}, "mean_difference": 0.107, "mean_absolute_difference_as_percent_of_the_mean_size": 2.3, "mean_absolute_difference_in_changes_between_members_as_percent_of_their_mean_size": 35.2}, "B2GP-PLYP-D3(BJ) against ωB97M-V": {"on_each_member's_sign": {"agree": 3, "disagree": 0}, "on_each_pair's_order": {"agree": 3, "disagree": 0}, "mean_difference": -0.0133, "mean_absolute_difference_as_percent_of_the_mean_size": 0.8, "mean_absolute_difference_in_changes_between_members_as_percent_of_their_mean_size": 11.1}}}, {"quantity": "the adiabatic electron affinity, in eV", "methods_and_checks": ["Single points in PySCF, in a triple-zeta basis with diffuse functions (quadruple zeta for CCSD(T)), on ωB97X-D3(BJ) structures, with a shared spin–orbit shift and, unless the value is vertical, zero-point energy. A member may never have been made. Each ion has the lowest form that any start reached. Other isomers weren't searched for, and may lie lower. The check that follows covers only the members that are marked as within it. On 36 measured adiabatic electron affinities of transition metals' compounds (mostly oxides and carbonyls, with only two halides), ωB97M-V is off by a mean of 0.20 eV (9.8%), which passes the limit of 12% that was set beforehand, as do its trends."], "members": [{"member": "MoH2", "ωB97M-V": 1.02, "PBE0-D3(BJ)": 0.99, "r²SCAN-D4": 0.97, "B2GP-PLYP-D3(BJ)": 0.93, "CCSD(T)": 1.07}, {"member": "Mo(iPrCp)H2", "note": "The triplet of Mo(iPrCp)H2⁻ lies too close to its quintet to be sure of its spin.", "ωB97M-V": 1.1, "PBE0-D3(BJ)": 1.05, "r²SCAN-D4": 1.1, "B2GP-PLYP-D3(BJ)": 1.02}, {"member": "Mo(iPrCp)2H2", "note": "In ωB97M-V the anion lies above the neutral and a free electron, so it's at best metastable.", "ωB97M-V": -0.41, "PBE0-D3(BJ)": -0.49, "r²SCAN-D4": -0.32, "B2GP-PLYP-D3(BJ)": -0.61}], "agreement": {"margin": 0.05, "all methods": {"on_each_member's_sign": {"agree": 3, "disagree": 0}, "on_each_pair's_order": {"agree": 3, "disagree": 0}}, "PBE0-D3(BJ) against ωB97M-V": {"on_each_member's_sign": {"agree": 3, "disagree": 0}, "on_each_pair's_order": {"agree": 3, "disagree": 0}, "mean_difference": -0.0533, "mean_absolute_difference_as_percent_of_the_mean_size": 6.3, "mean_absolute_difference_in_changes_between_members_as_percent_of_their_mean_size": 3.3}, "r²SCAN-D4 against ωB97M-V": {"on_each_member's_sign": {"agree": 3, "disagree": 0}, "on_each_pair's_order": {"agree": 3, "disagree": 0}, "mean_difference": 0.0133, "mean_absolute_difference_as_percent_of_the_mean_size": 5.5, "mean_absolute_difference_in_changes_between_members_as_percent_of_their_mean_size": 9.3}, "B2GP-PLYP-D3(BJ) against ωB97M-V": {"on_each_member's_sign": {"agree": 3, "disagree": 0}, "on_each_pair's_order": {"agree": 3, "disagree": 0}, "mean_difference": -0.123, "mean_absolute_difference_as_percent_of_the_mean_size": 14.6, "mean_absolute_difference_in_changes_between_members_as_percent_of_their_mean_size": 7.9}}}, {"quantity": "the peak of the total cross section for ionisation by electrons, in Å²", "methods_and_checks": ["The binary-encounter-Bethe (BEB) model, on PySCF's Hartree–Fock orbitals with its threshold moved to DFT's ionisation energy, or on G₀W₀'s levels from ωB97X-D3(BJ). Both have core potentials beyond Ne. On 1 measured peak cross section of a transition metal's compound, BEB on Hartree–Fock's levels is off by 0.30 Å² (2.0%), but that is too few to judge."], "members": [{"member": "MoH2", "BEB on Hartree–Fock's levels": 6.77, "BEB on G₀W₀'s levels": 7.75}, {"member": "Mo(iPrCp)H2", "BEB on Hartree–Fock's levels": 23.8, "BEB on G₀W₀'s levels": 27.5}, {"member": "Mo(iPrCp)2H2", "BEB on Hartree–Fock's levels": 44.0, "BEB on G₀W₀'s levels": 50.7}], "agreement": {"BEB on G₀W₀'s levels against BEB on Hartree–Fock's levels": {"on_each_member's_sign": {"agree": 3, "disagree": 0}, "on_each_pair's_order": {"agree": 3, "disagree": 0}, "mean_difference": 3.79, "mean_absolute_difference_as_percent_of_the_mean_size": 15.3, "mean_absolute_difference_in_changes_between_members_as_percent_of_their_mean_size": 15.4}}}, {"quantity": "the mean static electronic polarisability, in Å³", "methods_and_checks": ["ωB97M-V without its VV10 term, in PySCF, with all electrons in x2c-TZVPPall and diffuse functions. The polarisability is the electronic part alone, from the dipole in small static fields. The check that follows covers only the members that are marked as within it. On 16 measured polarisabilities (of hydrides, halides, three metallocenes and OsO4), ωB97M-V is off by a mean of 0.31 Å³ (3.6%), which passes the limit of 6% that was set beforehand, as do its trends."], "members": [{"member": "MoH2", "ωB97M-V": 8.4}, {"member": "Mo(iPrCp)H2", "ωB97M-V": 19.7}, {"member": "Mo(iPrCp)2H2", "ωB97M-V": 31.5}]}]}